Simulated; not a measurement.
{"formula": "Al2SiO5", "space_group": "Pnma", "property": "point defect", "of": {"defect": "P on Si's site"}, "method": {"name": "r²SCAN supercell at one k-point, searched from several starting structures in PBEsol, corrected for its size, and set against HSE06's band edges", "program": "VASP 6.6.1, with our DFT code for the band edges and the permittivity, and pydefect 0.10.1 for the correction"}, "notes": ["Charges from +1 to −1 were calculated, in a supercell of 64 atoms whose images lie 9.5 Å apart. There, at one mean-value k-point, away from Γ, VASP relaxed twelve defect structures with PBEsol, and then, with r²SCAN, the best at each charge that the defect held. A relaxation stops, often at its first step in the second functional, once it is predicted to gain under 4 meV more in the first or 8 meV in the second, and that gain is counted. One that runs out of steps may have up to 50 meV left. The size correction (after Kumagai and Oba) uses a static permittivity of 6.5 to 7.5 by axis.", "The remaining notes are on the crystal's structure and ground state.", "The gap in r²SCAN is typically 20 to 30% too narrow, by our tests."], "caution": "Some of these results are doubtful; see the notes after them.", "values": {"host_band_gap_eV": 7.07, "stable_charges": [1, 0, -1], "transition_levels": [{"charges": "+1/0", "above_valence_band_eV": 5.36, "below_conduction_band_eV": 1.71, "kind": "electron localised at the defect"}, {"charges": "0/-1", "above_valence_band_eV": null, "below_conduction_band_eV": null}], "formation_energy_with_fermi_level_at_valence_band_top_eV": {"+1": -3.19, "0": 2.17, "-1": 7.9}, "formation_energy_with_fermi_level_in_mid_gap_eV": 0.34, "growth_for_these_energies": {"favours_the_defect": "most", "chemical_potentials_from_elements_at_0_K_eV": {"P": 0.0, "Si": -1.96}, "in_equilibrium_with": ["elemental P", "solid Al₂O₃ from the Materials Project", "solid AlPO₄ from the Materials Project"]}, "unpaired_electrons": {"+1": 0, "0": 1, "-1": 0}, "capture_of_a_carrier": {"charge_before": 0, "captures": "hole", "zero_phonon_line_eV": 5.36, "relaxation_energy_eV": 3.49, "mean_phonon_energy_meV": 60, "huang_rhys_factor": 57.8, "classical_barrier_to_nonradiative_capture_eV": 0.25, "emission_peak_if_radiative_eV": 1.88, "emission_width_at_300_K_eV": 1.19}}, "structure": {"cell": {"a": 7.68, "b": 5.767, "c": 7.499}, "sites": [["Al", "4a", 0, 0, 0], ["Al", "4c", 0.1549, 0.25, 0.3575], ["Si", "4c", 0.3403, 0.25, 0.8464], ["O", "4c", 0.0017, 0.25, 0.5231], ["O", "4c", 0.0665, 0.25, 0.1431], ["O", "4c", 0.4091, 0.25, 0.6399], ["O", "8d", 0.2227, 0.0143, 0.8742]], "relaxed_in": "r²SCAN", "starting_structure": "a measured one from the Crystallography Open Database"}, "ground_state": {"method": "r²SCAN", "program": "our DFT code", "energy_above_hull_meV_per_atom": 0, "magnetic_order": "none"}, "notes_on_the_results": {"notes": ["Aligned by the mean electrostatic potential, HSE06's valence-band top lies 0.90 eV below r²SCAN's, and its conduction-band bottom 0.20 eV above r²SCAN's, whose gap is 5.97 eV with the supercell's settings. Unless it is said below, a deep level stays put while those edges move, so its depth changes by that edge's shift.", "At the level (+1/0) the electron is localised on and around one P (one with 4 O neighbours). Its energy is taken from the orbital that it fills, in the distorted cell with that orbital empty, since r²SCAN would spread it out, and moves with the conduction-band bottom from r²SCAN to HSE06. The level (0/−1) isn't settled, since if the localised electron comes out too deep, it comes out too near the conduction band. The crossing (+1/−1) doesn't depend on that, and lies 5.55 eV above the valence-band top.", "At a charge of +1, it has 4 O at 1.50 to 1.56 Å, where Si had 4 O at 1.58 to 1.65 Å. At a charge of −1, it has 3 O at 1.57 to 1.67 Å, where Si had 4 O at 1.58 to 1.65 Å (of which 1 O is now 3.19 Å away), and lies 1.2 Å off the site. At a charge of 0 the defect has the localised electron. 33% of its orbital is on one P, with 50% in all on two O nearby. The P's 4 bonds to O, of 1.50 to 1.56 Å, lengthen by between 0.07 and 0.29 Å. At one O, the angle between its two bonds closes from 172° to 138°.", "At a charge of 0 the defect can capture a hole from the valence-band top, which frees 5.36 eV. The atoms then move, by 3.1 amu^½ Å in mass-weighted distance, and give 3.49 eV to phonons, so the emission peaks at 1.88 eV. Of that relaxation, 0.51 eV is the correction for the cell's size, mostly for the ions' polarisation beyond it. The motion and its forces are only those within the cell. By the forces that set off that motion, the phonons' mean energy is 60 meV, and so the Huang–Rhys factor is 58. That makes the band 1.08 eV wide at half its height in the cold, and 1.19 eV at 300 K. The two states' parabolas cross 0.25 eV up, which is the classical barrier to capture without light. Any error in HSE06's gap passes into these energies. Stiff modes rule the phonons' mean energy, so the Huang–Rhys factor is a lower bound. The hole is taken from its band's edge, though by this method it first traps itself in this crystal, by 1.06 eV, which would lower the zero-phonon line by as much. In our tests in GaN, this method's emission peaks were 0.15 to 0.9 eV too low.", "These numbers aren't settled, and are only for information. Counted from the valence-band top, the runs put the level (0/−1) at 5.73 eV.", "O₂ is taken as no richer than at 1000 K and 1 bar, and all else is at 0 K. With the Fermi level less than 3.19 eV above the valence-band top its energy is below zero, so it would form until it had pushed the Fermi level back.", "The charge 0 is stable by only 0.18 eV, which is within this method's error, so it may not be stable at all. Only the nearest neighbours are listed, so longer bonds may be left out. HSE06 often makes so wide a gap too narrow, by a few tenths of an eV or, in the widest, by over 2 eV, so levels may lie further from one edge or both than is given, and one just inside the true gap may be missed. The edges' error also passes into the formation energies of charged states, and of those with a shallow or localised carrier.", "Another form of this crystal is 5 meV per atom lower, so this one may be unstable to a distortion that this supercell can't hold."], "on_the_method": {"known_error": "Twenty donors' levels were 0.15 eV from measured ones on average, but the seven deeper than 0.1 eV were 0.4 off and the worst 1.4; formation energies were 0.5 eV off for Schottky and Frenkel pairs, nearly all in halides, and a like calculation of neutral oxygen vacancies was 0.8 eV off."}}, "run_times": {"this_property": ["Our DFT code, r²SCAN single point (32 atoms, 36 k-points): 11 s on 4 vCPUs (AMD EPYC).", "Our DFT code, HSE06 single point with band energies (32 atoms, 16 k-points, bands at 2 k-points): 62 s on 16 vCPUs (AMD EPYC).", "Our DFT code, r²SCAN single point with band energies (32 atoms, 54 k-points, bands at 4 k-points): 15 s on 4 vCPUs (AMD EPYC).", "Our DFT code, r²SCAN DFPT Γ-point phonons, permittivity and Born charges with their ground state (32 atoms, 36 k-points, further k-points of its own for the field's response): 47 s on 16 vCPUs (AMD EPYC).", "pydefect, finite-size charge corrections, 14 runs: 2 s each on 4 vCPUs (Intel Xeon), summing to 28 s.", "Its runs, timed or not, include those on the perfect crystal, and any on an element, but not those behind its hull of competing phases."]}}